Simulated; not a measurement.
{"formula": "VSe2O6", "space_group": "P4cc", "property": "a calculation that gave no result", "of": {"calculation": "a slab", "settings": {"faces": 3, "most_electrons": 3000, "hybrid_electrons": 1650, "states": true, "thickness": 12, "hybrid": true}, "face": "(0 0 1)"}, "method": {"name": "a slab, for the crystal as relaxed in r²SCAN+U (U = 1 eV on V)", "program": "dft"}, "notes": ["The remaining notes are on the crystal's structure and ground state.", "A real form can lie above another if it is made at high pressure or temperature. DFT can also misrank two forms, as r²SCAN puts rutile above anatase, and hcp Co above bcc.", "r²SCAN+U can choose the wrong magnetic order, or give one to a crystal that really has none.", "A U can give moments to a compound with one d electron that really has none, as it does the metal SrVO₃, and VO₂, whose ions really pair."], "caution": "Some of these results are doubtful; see the notes after them.", "structure": {"cell": {"a": 11.269, "c": 7.845}, "sites": [["V", "2a", 0, 0, 0], ["V", "2b", 0.5, 0.5, 0.2477], ["V", "4c", 0, 0.5, 0.074], ["Se", "8d", 0.1021, 0.2406, 0.1716], ["Se", "8d", 0.2825, 0.3679, 0.5679], ["O", "2a", 0, 0, 0.2921], ["O", "2b", 0.5, 0.5, 0.4562], ["O", "4c", 0, 0.5, 0.2789], ["O", "8d", 0.0926, 0.3512, 0.0296], ["O", "8d", 0.1216, 0.1228, 0.5423], ["O", "8d", 0.1446, 0.4049, 0.5211], ["O", "8d", 0.2546, 0.2548, 0.7335], ["O", "8d", 0.3277, 0.4748, 0.7057]], "relaxed_in": "r²SCAN+U (U = 1 eV on V)", "starting_structure": "a calculated one from the Materials Project"}, "ground_state": {"method": "r²SCAN+U", "program": "dft", "energy_above_hull_meV_per_atom": 15, "magnetic_order": "ferrimagnetic", "kind_of_order_is_decided_in_this_method": false}, "notes_on_the_results": {"notes": ["Those differ slightly, which adds to the error of any difference between the runs, and can by itself fail a check.", "The slab of (0 0 1) gave no values. A run needed more time or memory than it was given.", "The remaining notes are on the crystal's structure and ground state.", "The crystal lies 15 meV per atom above another structure of this formula, one built by analogy with a form of MnSe₂O₆, in space group P2_1/c.", "The magnetic order is undecided, since the lowest states are too close to rank with confidence.", "The gap depends on the order: in r²SCAN+U and on the same k-points, another state, with opposed spins and no net moment, has a gap that is 0.20 eV wider."]}, "run_times": {"this_calculation": ["The learned potential PET-OMat, first guess at the structure, which DFT may not use (72 atoms): 26 s on 4 vCPUs (AMD EPYC).", "The learned potential PET-OMat, screening and relaxations of candidate slabs, 2 runs: 2.5 min (at most 96 atoms, 1 face) and 7.4 min (at most 200 atoms, 4 faces) on 16 vCPUs (Intel Xeon).", "r²SCAN+U single point (216 atoms, 4 k-points, spin-polarised, cell with vacuum): 22 min on 32 vCPUs (Intel Xeon).", "r²SCAN+U single point (72 atoms, 16 k-points, spin-polarised): 68 s on 16 vCPUs (Intel Xeon).", "r²SCAN+U single point, unfinished (216 atoms, 25 k-points, spin-polarised, cell with vacuum): 53 min on 32 vCPUs (Intel Xeon).", "r²SCAN+U single point with band energies (72 atoms, 8 k-points, bands at 1 k-point, spin-polarised): 27 s on 16 vCPUs (Intel Xeon).", "HSE06 single point with band energies (72 atoms, 8 k-points, bands at 1 k-point, spin-polarised): 2.3 min on 32 vCPUs (AMD EPYC).", "Together these used 44 vCPU-hours."]}}